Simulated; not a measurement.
{"series": "The ions of BMeFₙ, in the gas", "what_changes": "the number of F ligands, n", "about": "These values are gathered from the members' own records, and the series may have further members that aren't given here. A pair of members is compared in the methods that have both. The methods disagree on it if two put it in opposite orders, each by more than any stated margin, and it's otherwise too close to tell if one is within that margin. Signs are counted likewise. A percentage is null where the mean size is within the margin. Agreement between methods doesn't show that they're right.", "quantities": [{"quantity": "the vertical ionisation energy, in eV", "methods_and_checks": ["Single points in PySCF, in a triple-zeta basis with diffuse functions (quadruple zeta for CCSD(T)), on ωB97X-D3(BJ) structures, with a shared spin–orbit shift and, unless the value is vertical, zero-point energy. A member may never have been made. The check that follows covers only the members that are marked as within it. On 58 measured vertical ionisation energies of main-group molecules (all closed-shell, and mostly halides, hydrides and organics), ωB97M-V is off by a mean of 0.14 eV (1.3%), which passes the limit of 3% that was set beforehand, as do its trends."], "members": [{"member": "BMe", "note": "It's within the check.", "ωB97M-V": 8.85, "PBE0-D3(BJ)": 8.6, "r²SCAN-D4": 8.42, "B2GP-PLYP-D3(BJ)": 8.67, "CCSD(T)": 8.91}, {"member": "BMeF", "ωB97M-V": 8.24, "PBE0-D3(BJ)": 8.5, "r²SCAN-D4": 8.51, "B2GP-PLYP-D3(BJ)": 8.4, "CCSD(T)": 8.38}, {"member": "BMeF2", "note": "It's within the check.", "ωB97M-V": 13.08, "PBE0-D3(BJ)": 12.89, "r²SCAN-D4": 12.63, "B2GP-PLYP-D3(BJ)": 13.15, "CCSD(T)": 13.29}], "agreement": {"margin": 0.05, "all methods": {"on_each_member's_sign": {"agree": 3, "disagree": 0}, "on_each_pair's_order": {"agree": 2, "disagree": 1}}, "PBE0-D3(BJ) against ωB97M-V": {"on_each_member's_sign": {"agree": 3, "disagree": 0}, "on_each_pair's_order": {"agree": 3, "disagree": 0}, "mean_difference": -0.06, "mean_absolute_difference_as_percent_of_the_mean_size": 2.3, "mean_absolute_difference_in_changes_between_members_as_percent_of_their_mean_size": 10.5}, "r²SCAN-D4 against ωB97M-V": {"on_each_member's_sign": {"agree": 3, "disagree": 0}, "on_each_pair's_order": {"agree": 2, "disagree": 1}, "mean_difference": -0.203, "mean_absolute_difference_as_percent_of_the_mean_size": 3.8, "mean_absolute_difference_in_changes_between_members_as_percent_of_their_mean_size": 14.9}, "B2GP-PLYP-D3(BJ) against ωB97M-V": {"on_each_member's_sign": {"agree": 3, "disagree": 0}, "on_each_pair's_order": {"agree": 3, "disagree": 0}, "mean_difference": 0.0167, "mean_absolute_difference_as_percent_of_the_mean_size": 1.4, "mean_absolute_difference_in_changes_between_members_as_percent_of_their_mean_size": 7.0}, "CCSD(T) against ωB97M-V": {"on_each_member's_sign": {"agree": 3, "disagree": 0}, "on_each_pair's_order": {"agree": 3, "disagree": 0}, "mean_difference": 0.137, "mean_absolute_difference_as_percent_of_the_mean_size": 1.4, "mean_absolute_difference_in_changes_between_members_as_percent_of_their_mean_size": 3.1}}}, {"quantity": "the adiabatic ionisation energy, in eV", "methods_and_checks": ["Single points in PySCF, in a triple-zeta basis with diffuse functions (quadruple zeta for CCSD(T)), on ωB97X-D3(BJ) structures, with a shared spin–orbit shift and, unless the value is vertical, zero-point energy. A member may never have been made. Each ion has the lowest form that any start reached. Other isomers weren't searched for, and may lie lower. The check that follows covers only the members that are marked as within it. On 34 measured adiabatic ionisation energies of main-group molecules (mostly small hydrides, halides and alkyls, and none of Ga, In, Sn or Zn), ωB97M-V is off by a mean of 0.16 eV (1.6%), which passes the limit of 3% that was set beforehand, as do its trends."], "members": [{"member": "BMe", "note": "It's within the check.", "ωB97M-V": 8.79, "PBE0-D3(BJ)": 8.53, "r²SCAN-D4": 8.35, "B2GP-PLYP-D3(BJ)": 8.61, "CCSD(T)": 8.87}, {"member": "BMeF", "note": "It's within the check.", "ωB97M-V": 6.77, "PBE0-D3(BJ)": 7.0, "r²SCAN-D4": 7.04, "B2GP-PLYP-D3(BJ)": 6.9, "CCSD(T)": 6.92}, {"member": "BMeF2", "note": "It's within the check. BMeF2⁺ keeps 1 imaginary mode, of up to 85i cm⁻¹, which pushing the atoms that way didn't remove.", "ωB97M-V": 11.74, "PBE0-D3(BJ)": 11.62, "r²SCAN-D4": 11.46, "B2GP-PLYP-D3(BJ)": 11.72, "CCSD(T)": 11.8}], "agreement": {"margin": 0.05, "all methods": {"on_each_member's_sign": {"agree": 3, "disagree": 0}, "on_each_pair's_order": {"agree": 3, "disagree": 0}}, "PBE0-D3(BJ) against ωB97M-V": {"on_each_member's_sign": {"agree": 3, "disagree": 0}, "on_each_pair's_order": {"agree": 3, "disagree": 0}, "mean_difference": -0.05, "mean_absolute_difference_as_percent_of_the_mean_size": 2.2, "mean_absolute_difference_in_changes_between_members_as_percent_of_their_mean_size": 9.9}, "r²SCAN-D4 against ωB97M-V": {"on_each_member's_sign": {"agree": 3, "disagree": 0}, "on_each_pair's_order": {"agree": 3, "disagree": 0}, "mean_difference": -0.15, "mean_absolute_difference_as_percent_of_the_mean_size": 3.6, "mean_absolute_difference_in_changes_between_members_as_percent_of_their_mean_size": 14.3}, "B2GP-PLYP-D3(BJ) against ωB97M-V": {"on_each_member's_sign": {"agree": 3, "disagree": 0}, "on_each_pair's_order": {"agree": 3, "disagree": 0}, "mean_difference": -0.0233, "mean_absolute_difference_as_percent_of_the_mean_size": 1.2, "mean_absolute_difference_in_changes_between_members_as_percent_of_their_mean_size": 6.2}, "CCSD(T) against ωB97M-V": {"on_each_member's_sign": {"agree": 3, "disagree": 0}, "on_each_pair's_order": {"agree": 3, "disagree": 0}, "mean_difference": 0.0967, "mean_absolute_difference_as_percent_of_the_mean_size": 1.1, "mean_absolute_difference_in_changes_between_members_as_percent_of_their_mean_size": 1.8}}}, {"quantity": "the peak of the total cross section for ionisation by electrons, in Å²", "methods_and_checks": ["The binary-encounter-Bethe (BEB) model, on PySCF's Hartree–Fock orbitals with its threshold moved to DFT's ionisation energy, or on G₀W₀'s levels from ωB97X-D3(BJ). Both have core potentials beyond Ne. On 13 measured peak cross sections of main-group molecules (etchants, CO2 and halides of Si, Ga, Ge and Sn), BEB on Hartree–Fock's levels is off by a mean of 1.54 Å² (20.6%), and it misses the limits that were set beforehand (20% in values, 50% in their differences, and 85% of those with the right sign). On those 13, BEB on G₀W₀'s levels is off by 22.7%, and misses the limits too. On 7 more (alcohols, oxides of nitrogen and C2H2), which are too few to judge, the two are off by 12.5% and 20.6%, or 16.1% and 19.5% with a rough value for SiMe4."], "members": [{"member": "BMe", "BEB on Hartree–Fock's levels": 5.25, "BEB on G₀W₀'s levels": 5.44}, {"member": "BMeF", "BEB on Hartree–Fock's levels": 5.59, "BEB on G₀W₀'s levels": 6.03}, {"member": "BMeF2", "BEB on Hartree–Fock's levels": 5.98, "BEB on G₀W₀'s levels": 6.62}], "agreement": {"BEB on G₀W₀'s levels against BEB on Hartree–Fock's levels": {"on_each_member's_sign": {"agree": 3, "disagree": 0}, "on_each_pair's_order": {"agree": 3, "disagree": 0}, "mean_difference": 0.423, "mean_absolute_difference_as_percent_of_the_mean_size": 7.6, "mean_absolute_difference_in_changes_between_members_as_percent_of_their_mean_size": 61.6}}}, {"quantity": "the mean static electronic polarisability, in Å³", "methods_and_checks": ["ωB97M-V without its VV10 term, in PySCF, with all electrons in x2c-TZVPPall and diffuse functions. The polarisability is the electronic part alone, from the dipole in small static fields. The check that follows covers only the members that are marked as within it. On 16 measured polarisabilities (of hydrides, halides, three metallocenes and OsO4), ωB97M-V is off by a mean of 0.31 Å³ (3.6%), which passes the limit of 6% that was set beforehand, as do its trends."], "members": [{"member": "BMe", "ωB97M-V": 5.38}, {"member": "BMeF", "ωB97M-V": 4.97}, {"member": "BMeF2", "ωB97M-V": 4.18}]}]}